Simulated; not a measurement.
{"formula": "NaMnBr3", "space_group": "Ama2", "property": "refractive index and optical absorption", "method": {"name": "r²SCAN+U+rVV10 by independent particles, moved to HSE06's gap, without excitons, local fields, phonons or spin–orbit coupling", "program": "dft", "known_error": "We have no test on magnets, and in our tests on 54 other crystals with direct gaps over 1.2 eV, it missed the refractive index measured below the gap by 3% on average."}, "notes": ["In a magnet one shift for all transitions is crude, and those within an ion's own shell, which colour many such crystals, are missing. Local fields would lower the index and the absorption most for light polarised perpendicular to its layers. In our tests on four layered semiconductors, that index less the one within the layers was 0.2 to 0.6 too high, so a large birefringence may be half the real one, and a small one many times too small or of the wrong sign.", "The onsets share the error of HSE06's gap. We have no test on such salts of divalent manganese, and in our tests on ten ionic halides without moments, to which it gave 4 to 6 eV, HSE06 was 1.1 to 2.6 eV narrower than the measured band gap.", "The remaining notes are on the crystal's structure and ground state.", "In our tests on five chlorides and bromides, the gap in r²SCAN with a U was up to 1.5 eV too narrow.", "r²SCAN+U+rVV10 can choose the wrong magnetic order, or give one to a crystal that really has none."], "caution": "Some of these results are doubtful; see the notes after them.", "values": {"refractive_index_at_long_wavelengths": 1.72, "electronic_permittivity": 2.95, "refractive_index_at_589_nm": 1.75, "refractive_index_at_589_nm_by_polarisation": {"along a": 1.75, "along b": 1.73, "along c": 1.77}, "birefringence_at_long_wavelengths": 0.035, "birefringence_at_589_nm": 0.038, "abbe_number": 31, "onset_of_direct_absorption_at_1_per_μm_eV": 5.0, "onset_above_band_gap_eV": 0.11, "onset_of_direct_absorption_at_10_per_μm_eV": 5.37, "direct_absorption_at_589_nm_per_μm": 0, "efficiency_of_an_ideal_solar_cell_0.5_μm_thick_by_direct_absorption_percent": 0.0}, "structure": {"cell": {"a": 4.173, "b": 22.173, "c": 6.848}, "sites": [["Na", "4b", 0.25, 0.1724, 0], ["Mn", "4b", 0.25, 0.3803, 0.0582], ["Br", "4b", 0.25, 0.0701, 0.7049], ["Br", "4b", 0.25, 0.2801, 0.2338], ["Br", "4b", 0.25, 0.3924, 0.7014]], "relaxed_in": "r²SCAN+U+rVV10 (U = 1.7 eV on Mn)", "starting_structure": "a calculated one from the Alexandria database"}, "ground_state": {"method": "r²SCAN+U+rVV10", "program": "dft", "energy_above_hull_meV_per_atom": 75, "magnetic_order": "antiferromagnetic"}, "notes_on_the_results": {"notes": ["Every transition is moved up by 0.70 eV, which makes the least direct gap 4.89 eV, as in HSE06. That is also its band gap.", "The transition across r²SCAN+U+rVV10's least direct gap is allowed: its Kane energy 2|p|²/m is 1.08 eV, as a mean over polarisations (0.13 along a, 3.1 along b and 0.00 along c).", "Some polarisation reaches 1 per μm at 4.91 eV, and at 5.09 eV all of them do, a spread of 0.18 eV. By axis, it is first reached at 5.06 eV along a, 4.91 eV along b and 5.09 eV along c.", "Up to 12 eV, the mean ε₂, smoothed by 0.1 eV, has peaks of 2.8 at 6.3 eV, 4.1 at 8.9 eV and 4.2 at 10.1 eV.", "The order of its spins splits polarisations that the given structure makes alike, so the spread of the onsets is unsure, and the birefringence may owe something to that order.", "The remaining notes are on the crystal's structure and ground state.", "Another structure of this formula, one built by analogy in space group R-3, lies 52 meV per atom below the crystal."]}, "run_times": {"this_property": ["HSE06 single point with band energies (20 atoms, 15 k-points, bands at 5 k-points, spin-polarised): 87 s on 16 vCPUs (Intel Xeon).", "r²SCAN+U+rVV10 single point with independent-particle optics (20 atoms, 72 k-points, 220 bands, k·p interpolation between the k-points, spin-polarised): 3.7 min on 16 vCPUs (Intel Xeon).", "r²SCAN+U+rVV10 single point with independent-particle optics (20 atoms, 72 k-points, 1 k-point for the optics, 73 empty bands, spin-polarised): 97 s on 16 vCPUs (Intel Xeon).", "Together these used 1.8 vCPU-hours."]}}